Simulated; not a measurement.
{"formula": "Co2NiInN", "space_group": "P4/mmm", "property": "plasma frequency and Fermi velocity", "method": {"name": "r²SCAN", "program": "The DFT code and BoltzTraP2 26.3.1", "known_error": "In our tests on 28 metals, its plasma frequencies missed the measured ones by 13% in the median and were mostly too high, most of all in the magnets Fe and FeSn, at 1.7 and 2.6 times the measured."}, "notes": ["BoltzTraP2 interpolated the bands from 322 irreducible k-points. The sums over the Fermi surface are at 300 K, without spin–orbit coupling. The plasma frequency is Drude's, unscreened. All electrons are taken to have one mean free path λ, which isn't calculated. Correlations that make electrons heavier are left out.", "These are the figures of the magnetic order that is given, and can change much with that order.", "The remaining notes are on the crystal's structure and ground state.", "r²SCAN can give a metal moments that are too large, or that the real one lacks, and can choose the wrong order.", "r²SCAN puts the magnetic metals Cr, Fe and Co too low in energy beside many of their compounds, so this crystal's energy above the hull may be too high."], "values": {"plasma_frequency_eV": 2.53, "rms_fermi_velocity_1e5_m_per_s": 2.54, "resistivity_times_mean_free_path_1e-16_ohm_m2": 23.5, "lowest_plasma_frequency_eV": 2.45, "highest_plasma_frequency_eV": 2.57, "resistivity_times_mean_free_path_along_best_axis_1e-16_ohm_m2": 22.3, "resistivity_times_mean_free_path_along_worst_axis_1e-16_ohm_m2": 26.5, "spin_polarisation_of_current_percent": 38}, "structure": {"cell": {"a": 3.795, "c": 3.9}, "sites": [["Co", "2e", 0, 0.5, 0.5], ["Ni", "1a", 0, 0, 0], ["In", "1c", 0.5, 0.5, 0], ["N", "1b", 0, 0, 0.5]], "relaxed_in": "r²SCAN", "starting_structure": "a calculated one from the Alexandria database"}, "ground_state": {"method": "r²SCAN", "program": "dft", "energy_above_hull_meV_per_atom": 71, "magnetic_order": "ferromagnetic"}, "notes_on_the_results": {"notes": ["The plasma frequency is 2.57 eV in the ab plane and 2.45 along c, with a root mean square of 2.53.", "The resistivity times λ is 22.3 × 10⁻¹⁶ Ω m² in the ab plane and 26.5 along c, with a harmonic mean of 23.5.", "The mean plasma frequency is 2.11 eV for the majority spin and 1.41 eV for the minority spin, which add in squares. In these sums the two spins have 0.09 and 0.34 states per eV and atom, with root-mean-square velocities of 4.55 and 1.59 × 10⁵ m/s. With one relaxation time, the current's spin polarisation is 38%, in favour of the majority spin."]}, "run_times": {"this_property": ["r²SCAN single point with band energies (5 atoms, 1,568 k-points, bands at 135 k-points, spin-polarised): 20 s on 4 vCPUs (AMD EPYC).", "r²SCAN single point with band energies, 2 runs (5 atoms, 1,568 k-points, spin-polarised): 11 s (bands at 322 k-points) and 11 s (bands at 320 k-points) on 16 vCPUs (AMD EPYC).", "BoltzTraP2, band interpolation and Boltzmann transport, 2 runs (5 atoms, 6 bands): 6 s (322 irreducible k-points) and 7 s (135 irreducible k-points) on 4 vCPUs (AMD EPYC).", "Together these used 8.1 vCPU-minutes."]}}